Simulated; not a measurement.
{"formula": "MnCr2SnO6", "space_group": "R3", "property": "piezoelectric response", "method": {"name": "r²SCAN+U (U = 1.7 eV on Mn and 1 eV on Cr), from the Berry phases and stresses of strained cells, the Born charges and the vibrations at Γ, at 0 K, with those charges from Berry phases, and with the electronic permittivity in HSE06, in its magnetic order", "program": "dft", "known_error": "In our tests of r²SCAN on three crystals like wurtzite, d₃₃ was 2 to 20% from the measured one, and a soft crystal's coefficients, or those whose electrons' and atoms' parts largely cancel, can be much further off; none of those tests was on a magnet."}, "notes": ["Perturbation theory here doesn't take r²SCAN with spin, so the electronic permittivity, on which k² and g rest in part, is HSE06's. In our tests HSE06's electronic permittivity was 5% below the measured one in MnO, and 7 to 25% below PBEsol+U's in four oxides.", "The coefficients are the independent ones of one domain, in Voigt's notation, with x along a and y in the plane of a and b. e is for a held strain, and d for a free crystal. Both change sign in the inverted crystal.", "The values leave out spin–orbit coupling.", "The remaining notes are on the crystal's structure and ground state.", "In our tests on oxides, the gap in r²SCAN with a U missed measured ones by 0.5 eV on average, and was about as often too wide as too narrow.", "r²SCAN+U can choose the wrong magnetic order, or give one to a crystal that really has none."], "structure": {"cell": {"a": 5.184, "c": 13.836}, "sites": [["Mn", "3a", 0, 0, 0], ["Cr", "3a", 0, 0, 0.2136], ["Cr", "3a", 0, 0, 0.7147], ["Sn", "3a", 0, 0, 0.5099], ["O", "9b", 0.0369, 0.3497, 0.7872], ["O", "9b", 0.0584, 0.7022, 0.2837]], "relaxed_in": "r²SCAN+U (U = 1.7 eV on Mn and 1 eV on Cr)", "starting_structure": "a calculated one from the Alexandria database"}, "values": {"largest_longitudinal_e_C_per_m2": 0.88, "largest_longitudinal_d_pC_per_N": 4.7, "largest_shear_d_pC_per_N": 5.9, "size_of_hydrostatic_d_pC_per_N": 1.9, "largest_longitudinal_g_mV_m_per_N": 38.4, "largest_thickness_coupling_k2_percent": 2.4, "largest_shear_thickness_coupling_k2_percent": 2.6, "largest_clamped_film_e31f_C_per_m2": 0.56, "largest_harvesting_figure_GPa": 3.1, "e_C_per_m2": {"e11": -0.18, "e14": 0.08, "e15": -0.16, "e22": -0.22, "e31": -0.08, "e33": 0.88}, "d_pC_per_N": {"d11": -0.9, "d14": 0.7, "d15": -1.5, "d22": -1.2, "d31": -1.4, "d33": 4.8}, "elastic_constants_GPa": {"C11": 340, "C12": 158, "C13": 134, "C33": 267, "C44": 101, "C14": -3.8, "C15": 0.4}}, "ground_state": {"method": "r²SCAN+U", "program": "dft", "energy_above_hull_meV_per_atom": 81, "magnetic_order": "ferrimagnetic"}, "notes_on_the_results": {"notes": ["The longitudinal e is largest in size along c, at +0.88 C/m². Of that, 0.00 comes from the electrons with the atoms held, and +0.88 from the atoms' shifts, to which the vibration at 213 cm⁻¹ (38% Cr, 36% Sn and 17% O, by kinetic energy) gives +0.77.", "A plate's most nearly longitudinal thickness vibration has a coupling k² of up to 2.4%, with the plate's normal along c. Along it, the static permittivity with the cell held is 13.5, and the stiffness against stretching is 267 GPa. A shear thickness vibration's k² is up to 2.6%, with the normal along (x, y, z) = (−0.07, 0.57, 0.82). Its motion is along (x, y, z) = (−0.17, 0.74, −0.65), with an e of 0.50 C/m² in size and a stiffness at zero field of 85.2 GPa. The static permittivity along that normal is 12.6.", "In a film that its substrate holds in the plane, the transverse coefficient e₃₁,f, which is the charge on its faces for a stretch in the plane, is up to 0.56 C/m² in size, with the film's normal along (x, y, z) = (0.06, 0.87, 0.50). With that normal, e₃₁,f is +0.56 C/m² for a stretch along (x, y, z) = (−0.43, −0.43, 0.80), against +0.13 for one across that. Of the +0.56, +0.04 comes from the electrons with the atoms held, and +0.52 from the atoms' shifts. The harvesting figure e₃₁,f²/ε is up to 3.1 GPa, with the normal along (x, y, z) = (0.05, 0.87, 0.48), where the film's relative permittivity is 11.5.", "In size, the largest longitudinal d is 4.7 pC/N, along c. The largest voltage coefficient g of a plate with electrodes on its faces, which is d over the free crystal's permittivity, both along its normal, is 38.4 mV m/N, along c. The largest shear coefficient of any cut is 5.9 pC/N in size, with the field along (x, y, z) = (−0.42, −0.42, 0.81), and the shear in a plane that contains the field. The hydrostatic coefficient, which is the polarisation that an equal pressure on all sides gives, is 1.9 pC/N in size. For a field along the polar axis, in whichever sense gives the larger result, the least of the three principal strain coefficients is −1.4 pC/N.", "For comparison, the crystal was relaxed again and calculated wholly in PBEsol, with a U of 2.8 eV on Cr and 3.9 eV on Mn. Its volume there is 0.2% smaller. Its gap on the k-mesh is then 1.99 eV. That gives a largest longitudinal e of 0.90 C/m² and d of 5.3 pC/N. That relaxation, and any run in PBEsol with phonons or Berry phases, count in this record's times, but not in its values."]}, "run_times": {"this_property": ["r²SCAN+U finite-difference Γ-point phonons with their ground state (10 atoms, 162 k-points, spin-polarised): 1.8 min on 16 vCPUs (AMD EPYC).", "r²SCAN+U single point with Berry-phase polarisation, 6 runs (10 atoms, spin-polarised): from 17 s to 43 s (both of those: 5×5×5 k-mesh) on 4 vCPUs (Intel Xeon), summing to 3.4 min.", "r²SCAN+U single point with Berry-phase polarisation, 20 runs (10 atoms, 6×6×6 k-mesh, spin-polarised): 9 to 41 s each on 16 vCPUs, summing to 6.8 min.", "HSE06 single point (10 atoms, 50 k-points, spin-polarised): 18 s on 16 vCPUs (AMD EPYC).", "HSE06 DFPT permittivity and Born charges with their ground state (10 atoms, 50 k-points, further k-points of its own for the field's response, spin-polarised): 3.2 min on 16 vCPUs (Intel Xeon).", "PBEsol+U single point, 2 runs (10 atoms, spin-polarised): 9 s (98 k-points) and 17 s (7×7×7 k-mesh) on 4 vCPUs (AMD EPYC).", "PBEsol+U relaxation (10 atoms, 98 k-points, spin-polarised, 5 steps): 14 s on 4 vCPUs (AMD EPYC).", "PBEsol+U single point with band energies, 3 runs (10 atoms, 7×7×7 k-mesh, spin-polarised): from 17 s (bands at 7 k-points) to 31 s (bands at 93 k-points) on 4 vCPUs (AMD EPYC), summing to 66 s.", "PBEsol+U DFPT Γ-point phonons, permittivity and Born charges with their ground state (10 atoms, 162 k-points, further k-points of its own for the field's response, spin-polarised): 99 s on 16 vCPUs (Intel Xeon).", "PBEsol+U single point with Berry-phase polarisation, 5 runs (10 atoms, 5×5×5 k-mesh, spin-polarised): 13 to 27 s each on 4 vCPUs (Intel Xeon), summing to 2.0 min.", "Together these used 4.2 vCPU-hours."]}}